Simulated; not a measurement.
{"formula": "Rh5InGa4", "space_group": "P4/mmm", "property": "Bader charges", "method": {"name": "r²SCAN, with Bader's analysis of the density", "program": "our DFT code", "known_error": "In our tests on over 100 crystals, our DFT code's and VASP's mean charges of an element differed by 0.01 e in the median, and by about 0.3 e at most, in perchlorates, where our DFT code's match a calculation with all the electrons."}, "notes": ["A Bader charge is not an oxidation state: in a salt it's usually smaller, and in an alloy it also counts how the atoms share the space.", "Our own script averages the atoms' charges, and gives any maximum of the density on a bond between two like atoms of a non-metal or metalloid to those atoms.", "Electrons between the atoms, as in an electride, count as an atom's unless the density has a maximum there."], "values": {"mean_charges_e": {"Rh": -0.67, "In": 0.63, "Ga": 0.68}, "mean_basin_volumes_Å3": {"Rh": 16.6, "In": 15.4, "Ga": 10.8}}, "structure": {"cell": {"a": 2.986, "c": 15.848}, "sites": [["Rh", "1a", 0, 0, 0], ["Rh", "2g", 0, 0, 0.1893], ["Rh", "2g", 0, 0, 0.3797], ["In", "1d", 0.5, 0.5, 0.5], ["Ga", "2h", 0.5, 0.5, 0.0961], ["Ga", "2h", 0.5, 0.5, 0.2894]], "relaxed_in": "r²SCAN", "starting_structure": "a calculated one from the Open Quantum Materials Database"}, "ground_state": {"method": "r²SCAN", "program": "our DFT code", "energy_above_hull_meV_per_atom": 0, "magnetic_order": "none"}, "run_times": {"this_property": ["Our DFT code, r²SCAN single point with Bader charges (10 atoms, 676 k-points): 28 s on 4 vCPUs (AMD EPYC)."]}}